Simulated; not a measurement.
{"property": "core-level binding energies and their shifts (XPS)", "surface": "amorphous Al₂O₃ with 7.2 F per nm²", "species": "AcOH (acetic acid), adsorbed whole. 1 of its O is bonded to 1 Al of the surface. It donates 1 hydrogen bond.", "structure_from": "r²SCAN+rVV10 in our DFT code relaxed it, after a search with a learned potential. It's the lowest structure found in which the adsorbate stays whole, and its reactions, which may lead lower, weren't searched for. In that functional it lies at -1.86 eV from the clean slab and the free adsorbate.", "series": ["Core levels after adsorption of AcOH on amorphous Al₂O₃, changing how the surface is ended"], "slab": "The slab was cut from a glass that the learned potential PET-MAD-S 1.6 quenched from the melt, and that r²SCAN+rVV10 relaxed to zero stress. Its lower part is held, and carries three split water molecules. That potential placed the water, and annealed the slab, and r²SCAN+rVV10 then chose among several forms. The top's F atoms took the places of the hydroxyls from four split water molecules. Here its cell has 36 Al, 55 O, 8 F, 10 H and 2 C in all, on 1.11 nm², which makes 0.90 of the added species per nm². This is one patch of 1.1 nm² of one glass, whose sites differ from each other and from other patches'. The clean face is metastable, as a rearranged form of a slab of 103 atoms lies about 1.2 eV lower in r²SCAN+rVV10.", "definition": "A binding energy is the energy that takes one electron out of that atom's core shell, with the other electrons relaxed and the nuclei held, as in the main line of an X-ray photoelectron spectrum (XPS). It counts from the clean face's vacuum level, with the substrate's own lines held where they are on the clean face, as spectra are aligned in practice. A measured spectrum counts from the sample's Fermi level, and so lies several eV lower, so it's the distances between the lines here, the substrate's included, that compare with one. A shift is this line less the other, so that a positive one is a higher binding energy. Its initial-state part is the change in the depth of the shell's Kohn–Sham level without a hole, and its final-state part is the rest, which is negative where the hole is better screened. Satellites, multiplets and vibrations are left out.", "method": "Plane-wave PAW DFT in VASP 6.6.1, in r²SCAN, HSE06 and PBEsol, all on that one structure, with a cutoff of 450 eV, real-space projectors, Gaussian smearing of 0.05 eV, the Γ point, and the Coulomb kernel cut off across the vacuum. The PAW files are Al_GW, O, F, H and C. Each energy is the difference of two self-consistent total energies, with and without the hole (ΔSCF). The hole is spherical and has no spin, and the rest of the core is frozen. The runs have no spin. The electron leaves the slab. Our own classical correction turns the thin slab, with a hole in every cell, into a thick solid with one hole. It treats the hole as a charge in a layered dielectric (after Komsa and Pasquarello, Phys. Rev. Lett. 110, 095505, 2013), whose permittivity is the slab's own answer to a field in r²SCAN. With a hole the bands' fillings are held, with few or no empty bands, so VASP's warnings of too few bands and of their order are expected. The energy is minimised until a step gains under 3 meV, or for at most 16 steps (twice, if those still gain over 30), in PBEsol from the ground state's orbitals, and then in each other functional from the last one's. That aims at the state which grows out of the ground state, though where the hole pulls an empty level down, electrons can drift into it. Charges are Bader's, from critic2, and count the hole's own. They're only a rough guide to a shift, since a hole makes its atom's basin swell, and the border between two atoms of one element moves easily. So a species' gain of Bader electrons overstates what the hole draws from the slab, most of all where its atom is bonded to the surface. A bond here is a distance within about 0.4 Å of the sum of two covalent radii.", "scale": "The calculation gives only differences, so each functional is made to match one measured line of each element, which no shift depends on: O 1s at 539.9 eV in H2O gas (as given by Ozaki et al., 2016); C 1s at 290.84 eV in CH4 gas (as given by Wang and Chong, 2025); Al 2p3/2 at 72.7 eV from the Fermi level in aluminium (as given by Preobrajenski et al., 2021), with HSE06 made to match r²SCAN on AlCl3 gas instead. ", "known_errors": "Our lab check was on OH, water and small molecules on oxides, half of them on TiO₂. r²SCAN missed 14 measured shifts between two lines of one element in one sample by 0.30 eV on average, or 11% of their mean size (HSE06 by 0.31 eV and PBEsol by 0.29 eV), and by 1.1 at most, and had the right sign in 14 of the 14 of 0.2 eV or more. It missed 4 distances between lines of unlike elements by 0.34 eV on average, or 0.16% (HSE06 by 0.26 eV and PBEsol by 0.53 eV), and by 0.5 at most. That met our own marks. It had no case like this one, with such a species on this sort of substrate, so these values' errors may be larger. The scale of Al is set in a metallic crystal, and carries over to other materials less well. On such scales r²SCAN's binding energies of gases were off from measurements by -0.1 to +0.1 eV for Sn, -1.2 to -0.3 eV for Ti, -1.1 to -0.3 eV for Cr, +0.3 to +0.4 eV for Fe and +0.2 to +0.9 eV for Co (at most 0.3%), and no other element was tested. A distance between such a line and another element's has that error too, and shifts between like compounds should be surer. On the molecules by which we chose the PAW files, r²SCAN's shifts differed on average from those of all-electron PySCF, whose whole core relaxes, by 0.03 eV for O (2%; 8 molecules; 0.05 eV in the final-state part alone), 0.05 eV for C (1%; 10 molecules; 0.03 eV in the final-state part alone) and 0.15 eV for Al (6%; 6 molecules; 0.09 eV in the final-state part alone). In tests on a few insulators and semiconductors, a line moved by 0.03 eV on average and 0.16 at most with the holes twice as far apart, at the same coverage (21 holes, in PBEsol); by 0.03 eV on average and 0.10 at most with a thicker slab (9 holes, in PBEsol); by 0.01 eV on average and 0.08 at most with a finer k-mesh (15 holes, in PBEsol); by 0.03 eV on average and 0.13 at most with a cutoff of 600 eV and exact projectors (9 holes, in r²SCAN). Between our thin slabs of one compound, the distance of the substrate's own lines from each other varies by up to about 0.4 eV (0.7 in SrTiO₃). No shift of a surface species from a free molecule was checked against measurements, and such a one also has the error of the face's vacuum level. The lines are for this coverage, and include the field of the species in the other cells. In three PBEsol tests outside metals, a quarter of the coverage moved a line by 0.14 to 0.37 eV, or 14 to 27% of the species' change to the vacuum level. A line also depends on its structure: bonds 0.02 Å shorter moved one molecule's Hf 4f by 0.22 eV.", "substrate": {"about": "Its own lines are of a hole on one atom near the clean slab's middle, which is only 5 Å under its outermost atoms, moved by their initial-state shifts to the mean of that element's atoms there.", "binding_energy_eV": {"Al 2p3/2": {"r²SCAN": 81.18, "HSE06": 81.2, "PBEsol": 80.92}, "O 1s": {"r²SCAN": 537.72, "HSE06": 537.72, "PBEsol": 537.74}}, "standard_deviation_of_those_atoms'_levels_in_r²SCAN_eV": {"Al": 0.41, "O": 0.36}, "electronic_permittivity_in_the_slab's_middle_in_r²SCAN": 2.7, "change_of_the_vacuum_level_from_the_clean_face's_in_r²SCAN_eV": -1.33}, "lines": [{"line": "O 1s", "atom": "O1", "which_is": "O in AcOH, bonded to C, and to Al of the surface", "atoms_like_it_with_itself": 1, "bond_lengths_ang": {"C": [1.24], "surface Al": [1.87]}, "height_over_the_clean_face's_outermost_heavy_atom_ang": 0.1, "binding_energy_eV": {"r²SCAN": 540.08, "HSE06": 540.1, "PBEsol": 540.05}, "shifts": [{"from": "the substrate's own line", "eV": {"r²SCAN": 2.36, "HSE06": 2.38, "PBEsol": 2.31}, "initial-state_part_in_r²SCAN_eV": 1.53, "final-state_part_in_r²SCAN_eV": 0.83}, {"from": "free AcOH's O bonded to C", "eV": {"r²SCAN": 1.9, "HSE06": 1.9, "PBEsol": 1.79}, "initial-state_part_in_r²SCAN_eV": 2.88, "final-state_part_in_r²SCAN_eV": -0.98}], "in_r²SCAN": {"bader_charge_without_and_with_the_hole_e": [-1.32, -0.75], "species'_gain_of_bader_electrons_with_the_hole": 0.1, "correction_for_the_hole's_images_already_included_eV": 3.09}}, {"line": "C 1s", "atom": "C2", "which_is": "C in AcOH, bonded to 2 O and C", "atoms_like_it_with_itself": 1, "bond_lengths_ang": {"O": [1.24, 1.29], "C": [1.49]}, "height_over_the_clean_face's_outermost_heavy_atom_ang": 1.1, "rerun": "So r²SCAN and HSE06 were run again from r²SCAN's own ground state, which stops sooner, with less of that transfer, and those are the values here. Where a transfer is real, the first value may be the better one. PBEsol's correction for the images takes the new dipole too. At first r²SCAN gave 296.41 eV.", "doubt": "Its energy was slow to settle, probably as electrons drifted into a level that the hole pulls down. So every functional's value may include some or all of that transfer, and a measured line may be split, or lie higher. ", "binding_energy_eV": {"r²SCAN": 296.7, "HSE06": 297.04, "PBEsol": 296.42}, "shifts": [{"from": "free AcOH's C bonded to 2 O and C", "eV": {"r²SCAN": 1.44, "HSE06": 1.57, "PBEsol": 1.25}, "initial-state_part_in_r²SCAN_eV": 2.79, "final-state_part_in_r²SCAN_eV": -1.35}], "in_r²SCAN": {"bader_charge_without_and_with_the_hole_e": [1.6, 0.53], "species'_gain_of_bader_electrons_with_the_hole": 0.3, "correction_for_the_hole's_images_already_included_eV": 3.05}}, {"line": "O 1s", "atom": "O3", "which_is": "O in AcOH, bonded to H and C", "atoms_like_it_with_itself": 1, "bond_lengths_ang": {"H": [0.99], "C": [1.29]}, "hydrogen_bonds": ["donated to F, 1.73 Å from the H"], "height_over_the_clean_face's_outermost_heavy_atom_ang": 1.0, "binding_energy_eV": {"r²SCAN": 541.16, "HSE06": 541.21, "PBEsol": 541.06}, "shifts": [{"from": "the substrate's own line", "eV": {"r²SCAN": 3.44, "HSE06": 3.49, "PBEsol": 3.32}, "initial-state_part_in_r²SCAN_eV": 2.36, "final-state_part_in_r²SCAN_eV": 1.08}, {"from": "free AcOH's O bonded to H and C", "eV": {"r²SCAN": 1.02, "HSE06": 1.06, "PBEsol": 0.92}, "initial-state_part_in_r²SCAN_eV": 2.1, "final-state_part_in_r²SCAN_eV": -1.08}], "in_r²SCAN": {"bader_charge_without_and_with_the_hole_e": [-1.22, -0.72], "species'_gain_of_bader_electrons_with_the_hole": 0.1, "correction_for_the_hole's_images_already_included_eV": 3.14}}, {"line": "C 1s", "atom": "C4", "which_is": "C in AcOH, bonded to 3 H and C", "atoms_like_it_with_itself": 1, "bond_lengths_ang": {"H": [1.09, 1.09, 1.09], "C": [1.49]}, "height_over_the_clean_face's_outermost_heavy_atom_ang": 2.4, "binding_energy_eV": {"r²SCAN": 292.68, "HSE06": 292.76, "PBEsol": 292.59}, "shifts": [{"from": "free AcOH's C bonded to 3 H and C", "eV": {"r²SCAN": 1.11, "HSE06": 1.15, "PBEsol": 1.03}, "initial-state_part_in_r²SCAN_eV": 1.77, "final-state_part_in_r²SCAN_eV": -0.66}], "in_r²SCAN": {"bader_charge_without_and_with_the_hole_e": [0.0, -1.12], "species'_gain_of_bader_electrons_with_the_hole": 0.07, "correction_for_the_hole's_images_already_included_eV": 3.33}}, {"line": "Al 2p3/2", "atom": "Al5", "which_is": "surface Al bonded to 4 O and F, and to O of the species", "atoms_like_it_with_itself": 1, "bond_lengths_ang": {"O": [1.83, 1.89, 1.94, 2.15], "F": [1.84], "species O": [1.87]}, "height_over_the_clean_face's_outermost_heavy_atom_ang": -1.7, "binding_energy_eV": {"r²SCAN": 81.89, "HSE06": 81.89, "PBEsol": 81.56}, "shifts": [{"from": "the substrate's own line", "eV": {"r²SCAN": 0.71, "HSE06": 0.69, "PBEsol": 0.64}, "initial-state_part_in_r²SCAN_eV": 0.55, "final-state_part_in_r²SCAN_eV": 0.16}], "in_r²SCAN": {"bader_charge_without_and_with_the_hole_e": [2.53, 3.0], "correction_for_the_hole's_images_already_included_eV": 2.78}}], "agreement_of_the_functionals": {"shifts_whose_sign_they_agree_on": 7, "shifts_whose_sign_they_disagree_on": 0, "their_mean_span": "0.15 eV, or 9% of the shifts' mean size"}, "clean_face's_top_atoms'_binding_energies_in_r²SCAN_eV": ["Al bonded to 2 F and 2 O, 1.0 Å deep: 81.18", "Al bonded to 2 F and 2 O, 2.4 Å deep: 81.94", "O bonded to 3 Al, 2.1 Å deep: 537.58", "O bonded to 3 Al, 2.3 Å deep: 538.76", "Al bonded to 2 F and 3 O, 1.5 Å deep: 81.08", "Al bonded to F and 4 O, 2.0 Å deep: 82.10", "Al bonded to 4 O and 2 F, 2.7 Å deep: 81.97", "Al bonded to 4 O, 2.9 Å deep: 80.53", "Al bonded to 4 O, 2.7 Å deep: 81.53"], "structure": {"about": "In Å, with z along the outward normal. The atoms with lines are numbered, and the rest of the species and the slab's nearest atoms follow.", "cell_ang": [[10.363, 0.0, 0.0], [-0.074, 10.699, 0.0], [0.0, 0.0, 25.0]], "atoms": ["O1 0.00 0.00 0.00", "C2 -0.04 0.79 0.96", "O3 0.24 2.05 0.93", "C4 -0.42 0.28 2.30", "Al5 0.46 -0.12 -1.81", "H 0.47 -0.17 2.75", "H -1.17 -0.50 2.20", "H -0.77 1.09 2.94", "H 0.54 2.48 0.09", "F 1.05 4.00 -0.58", "O -1.02 -1.11 -2.24", "F 1.86 1.00 -1.38", "O 1.52 -1.68 -1.81", "O -0.70 1.31 -2.41", "O 1.43 0.14 -3.71", "Al -2.03 0.20 -2.87", "Al 2.78 1.19 -2.91", "Al 2.35 -1.48 -3.51", "Al -0.55 -2.59 -3.04", "Al -0.13 2.72 -3.30", "Al 0.65 5.30 -1.60", "O 0.86 -2.52 -4.12", "O -0.59 4.23 -2.57", "O 3.73 -0.34 -2.76", "O 1.65 2.76 -3.31", "Al 2.19 -3.17 -1.10"]}, "run_times": ["the ground state of a slab in VASP, in PBEsol and then r²SCAN and then HSE06, with its answer to a field (111 atoms): 731 s on 16 vCPUs (AMD EPYC).", "a core hole of a slab in VASP, in PBEsol and then r²SCAN and then HSE06, 5 runs (111 atoms): 439 to 801 s each on 16 vCPUs (AMD EPYC, Intel Xeon).", "a core hole of a slab in VASP, in r²SCAN and then HSE06 (111 atoms): 907 s on 16 vCPUs (AMD EPYC)."]}